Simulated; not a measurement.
{"subject": "Diffusion of one In adatom on Ta(100)", "series": ["Adatoms on Ta(100), in which the adatom changes", "In adatoms on metals' bcc (100) faces, in which the substrate's metal changes"], "substrate": "The cell has Ta₉₆ and one adatom, in 13.18 × 13.18 Å at 90°, and is 23.7 Å high. It was cut from the bcc crystal (a = 3.294 Å in r²SCAN+rVV10), and its lowest 32 atoms are held. The clean slab was relaxed in each semilocal method, also from one random shake, which found nothing lower by over 0.02 eV. No other reconstruction was tried, whatever the real face does.", "method": {"r²SCAN+rVV10": "Plane-wave PAW in the DFT code, with a cutoff of 450 eV (the middle of a smooth one), 3 × 3 k-points centred on Γ, Gaussian smearing of 0.15 eV extrapolated to zero, and a dipole correction. Sites and saddles were run without spin, unless a test of each found a lower magnetic state. Each site and saddle is converged to 0.03 eV/Å on DFT's own forces, and each saddle's DFT curvature along its path is negative or nearly zero, unless a doubt says otherwise. Forces had an SCF tolerance of 1e-6 eV an atom, which is looser than the default. Each energy had the default, and the program's search for lower electronic states.", "PBEsol": "Converged in the same way at its own lattice constant (-0.4%), with a cutoff of 420 eV. Its points began at r²SCAN+rVV10's, and it had no search of its own for other sites or paths.", "RPBE": "Converged in the same way at its own lattice constant (+1.4%), with a cutoff of 420 eV. Its points began at r²SCAN+rVV10's, and it had no search of its own for other sites or paths.", "search": "The learned potential PET-MAD-S v1.6.0, corrected to this case's 13 r²SCAN+rVV10 points, proposed the structures. From 5 unlike places it found 1 site and traced 1 path between sites, and 2 exchanges with one surface atom, of which DFT followed the lowest if it came within about 0.6 eV of the hops. Every energy here is DFT's, but which sites a saddle joins, and the stability of each point in other directions, rest on that corrected potential. An exchange that DFT didn't follow can still end far below the adatom's lowest site.", "left_out": "The energies have no zero-point or thermal part, and no spin–orbit coupling. The cell is neutral, and the surface has no defects but those named."}, "known_errors": ["Against 87 measured barriers on flat faces, mostly of metals, r²SCAN+rVV10's median error is 26% (0.08 eV), more often too high than too low, which misses our mark of 20%. Between cases that share an adatom or a substrate and differ by over 0.1 eV, it has the right order in 169 of 186 pairs, with a mean error of 47% of the mean difference. The measurements have errors too, and those of different laboratories sometimes differ severalfold. On the 67 that all three have, the median errors are 25% in r²SCAN+rVV10, 26% in PBEsol and 19% in RPBE.", "Against 26 measured adsorption energies of metal atoms, nearly all on metals, r²SCAN+rVV10's median error is 26% (0.53 eV; always guessing the measured median gives 15%), and it binds too strongly in 21. That misses our mark of 10%.", "A harder search from other starts, begun on another potential, was made for 24 random cases of this sort. It changed none of 31 barriers by over 0.03 eV, and 2 more had a value in only one of the searches. Rearranged structures are only met by chance, and it met one over 0.1 eV below the usual search's lowest in 1 of those cases. In one its lowest site was 1.6 eV (20%) higher.", "In 15 random cases on flat metals, two more layers with a finer k-mesh and more vacuum changed barriers by a mean of 0.01 eV (2% of their mean size) and at most 0.03 eV, and adsorption energies by a mean of 0.04 eV (1% or less of their mean size) and at most 0.14 eV. In 1 case the larger cell gave no barrier. In one more the two cells' lowest sites were unlike structures, 2.8 eV apart.", "In 11 random cases on flat metals, a wider cell changed barriers by a mean of 0.01 eV (3% of their mean size) and at most 0.07 eV, and adsorption energies by a mean of 0.04 eV (1% of their mean size) and at most 0.11 eV. In one more the two cells' lowest sites were unlike structures, 1.1 eV apart."], "meanings": "An adsorption energy is from the clean slab and the free atom, and is negative where the atom binds. A barrier for hopping is the highest saddle on the lowest route that was found from the adatom's lowest site to a copy of it, less that site's energy. A structure counts as rearranged, and not as a site, if an atom of the slab has left its place, or if the adatom lies over 2 Å below where it would touch the slab from above (by covalent radii).", "energies_eV": {"barrier for hopping, in the easiest direction": {"r²SCAN+rVV10": 0.95, "PBEsol": 0.895, "RPBE": 0.715}, "adsorption energy": {"r²SCAN+rVV10": -3.503, "PBEsol": -3.452, "RPBE": -2.581}}, "agreement_between_methods": ["The barrier for hopping spans 0.235 eV among these 3 methods, or 28% of their mean size.", "The adsorption energy spans 0.922 eV among these 3 methods, or 29% of their mean size.", "They agree on the sign of each energy that more than one of them gives."], "rates_per_second": {"about": "At 25, 100, 250 and 400 °C, for crossing one copy of that saddle from the site that its barrier counts from, by transition-state theory with no tunnelling or recrossing. Every method takes r²SCAN+rVV10's prefactors, which treat the adatom alone, on a held slab, as a quantum harmonic oscillator. The prefactors haven't been checked against measurements, and an error of 0.1 eV in a barrier changes a rate 49-fold at 25 °C and 5.6-fold at 400 °C.", "hopping, in the easiest direction": {"prefactor": "3.2e12, 3.2e12, 3.2e12, 3.2e12 (from vibrations of 3.0, 3.1 and 3.6 THz at the site, and 3.2 and 3.3 THz across the saddle)", "r²SCAN+rVV10": "2.8e-4, 4.8e-1, 2.3e3, 2.5e5", "PBEsol": "2.4e-3, 2.6e0, 7.7e3, 6.4e5", "RPBE": "2.7e0, 7.1e2, 4.2e5, 1.4e7", "fastest_over_slowest": "9.4e3, 1.5e3, 1.8e2, 57"}}, "routes_in_r²SCAN+rVV10": {"barrier for hopping, in the easiest direction": "Routes of this height span the whole plane. On the corrected potential one of them has 1 move, of 3.3 Å, and advances by (0.0, -3.3) Å."}, "sites_and_saddles_in_r²SCAN+rVV10": {"lowest site": {"place": "a fourfold hollow", "nearest_neighbours_A": "4 Ta at 2.91, 1 Ta at 3.13", "height_over_the_clean_slab's_outermost_atom_A": 1.72, "most_displaced_atom_of_the_slab": "Ta, by 0.10 Å", "adatom's_Bader_charge_e": -0.56, "adatom's_Hirshfeld_moment_muB": 0.0, "change_in_the_work_function_eV": 0.16, "atoms_around_the_adatom_A": "In 0.00 0.00 0.00; Ta 1.69 -1.69 -1.65; Ta 1.69 1.70 -1.65; Ta -1.70 -1.69 -1.65; Ta -1.70 1.69 -1.65; Ta -0.01 0.00 -3.13"}, "saddle of the hop": {"energy_over_the_lowest_site_eV": 0.95, "place": "a bridge", "nearest_neighbours_A": "2 Ta at 2.81", "height_over_the_clean_slab's_outermost_atom_A": 2.09, "most_displaced_atom_of_the_slab": "Ta, by 0.28 Å", "adatom's_Bader_charge_e": -0.2, "adatom's_Hirshfeld_moment_muB": 0.0, "change_in_the_work_function_eV": 0.01, "adatom's_rough_share_of_the_motion_along_the_path": 0.97, "atoms_around_the_adatom_A": "In 0.00 0.00 0.00; Ta 1.92 0.00 -2.05; Ta -1.92 0.00 -2.05; Ta 0.00 1.59 -3.47; Ta 0.00 -1.59 -3.47; Ta 1.69 3.23 -2.08; Ta -1.69 3.23 -2.08; Ta -1.69 -3.24 -2.08; Ta 1.69 -3.24 -2.08"}}, "clean_surface": {"work_function_eV": {"r²SCAN+rVV10": 3.9, "PBEsol": 3.87, "RPBE": 3.62}, "top_layer's_d_band_centre_from_the_Fermi_level_eV": {"r²SCAN+rVV10": {"Ta": 0.92}}}, "free_atom": {"moment_muB": {"r²SCAN+rVV10": 1.0, "PBEsol": 1.0, "RPBE": 1.0}}, "run_times": ["r²SCAN+rVV10 relaxation of a bulk metal in the DFT code (1 atoms): 12 s on 8 vCPUs (AMD EPYC).", "r²SCAN+rVV10 relaxation of a clean slab (96 atoms): 1,426 s on 16 vCPUs (AMD EPYC).", "search for sites and paths on the learned potential PET-MAD-S v1.6.0 (97 atoms): 113 s on 8 vCPUs (Intel Xeon).", "r²SCAN+rVV10 single points that steer the search in the DFT code, 2 runs (97 atoms): 29 to 34 s each on one H100.", "search for sites and paths on the learned potential PET-MAD-S v1.6.0, corrected to the DFT points so far, 2 runs (97 atoms): 158 to 226 s each on 8 vCPUs (Intel Xeon).", "r²SCAN+rVV10 points that settle a minimum, and its search for lower states, in the DFT code (97 atoms): 93 s on one H100.", "r²SCAN+rVV10 points that settle a saddle, and its search for lower states, in the DFT code (97 atoms): 112 s on one H100.", "r²SCAN+rVV10 single point of a clean slab, with the search for lower states, in the DFT code (96 atoms): 3,203 s on 16 vCPUs (AMD EPYC).", "r²SCAN+rVV10 states of a free atom in the DFT code (1 atoms): 169 s on 8 vCPUs (AMD EPYC).", "r²SCAN+rVV10 single points for the adatom's vibrations in the DFT code, 2 runs (97 atoms): 39 to 44 s each on one H100.", "PBEsol relaxation of a bulk metal in the DFT code (1 atoms): 8 s on 8 vCPUs (AMD EPYC).", "PBEsol relaxation of a clean slab, 2 runs (96 atoms): 50 to 502 s each on 16 vCPUs (AMD EPYC).", "PBEsol single point of a clean slab, with the search for lower states, in the DFT code (96 atoms): 601 s on 16 vCPUs (AMD EPYC).", "PBEsol states of a free atom in the DFT code (1 atoms): 49 s on 8 vCPUs (AMD EPYC).", "PBEsol points that settle a minimum, and its search for lower states, in the DFT code (97 atoms): 51 s on one H100.", "PBEsol points that settle a saddle, and its search for lower states, in the DFT code (97 atoms): 53 s on one H100.", "RPBE relaxation of a bulk metal in the DFT code (1 atoms): 9 s on 8 vCPUs (AMD EPYC).", "RPBE relaxation of a clean slab, 2 runs (96 atoms): 108 to 612 s each on 16 vCPUs (AMD EPYC, Intel Xeon).", "RPBE single point of a clean slab, with the search for lower states, in the DFT code (96 atoms): 774 s on 16 vCPUs (Intel Xeon).", "RPBE states of a free atom in the DFT code (1 atoms): 86 s on 8 vCPUs (AMD EPYC).", "RPBE points that settle a minimum, and its search for lower states, in the DFT code (97 atoms): 69 s on one H100.", "RPBE points that settle a saddle, and its search for lower states, in the DFT code (97 atoms): 57 s on one H100."]}